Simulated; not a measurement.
{"formula": "Cu2VO3(PO4)", "space_group": "Cm", "property": "relaxed structure and formation energy", "method": {"name": "r²SCAN+U (U = 3 eV on Cu and 1 eV on V)", "program": "dft", "known_error": "On oxides, oxysalts and halides of mono- and divalent Cu in our tests, each left out of the fit of its elements' energies, it missed measured formation enthalpies by 0.02 eV per atom on average. Its competing phases and elements may have used one too. Put on one zero, their energies agreed within 0.13 meV per atom in nine of ten, but about one magnetic run in fifty ended in another state."}, "notes": ["A learned potential took the relaxation's first steps, and DFT finished it. No distortion of lower symmetry was looked for, except any that an order of spins or orbitals brings, so the crystal may be unstable against one.", "The hull is built from a list of measured and predicted phases of these elements, in the same method. Most of those were relaxed by a learned potential and then loosely by DFT, which in a few left the potential's cell as it was.", "The energies of the metals with a U, and of O₂, F₂ and Cl₂, each have a shift that is fitted to measured formation enthalpies.", "A label such as O1 counts that element's sites, in the structure's order.", "The formation energy is relative to Cu's fitted energy, V's fitted energy, black P (measured enthalpies usually start from red P or else from white P, which lies higher) and O₂'s fitted energy.", "Our list of phases has no other structure of this formula, so none was compared.", "Its gap is called direct or indirect in the zone of the magnetic cell, which is twice as large as the crystal's primitive cell and folds its bands.", "In our tests on ten oxides and oxychlorides of divalent Cu, the gap in r²SCAN with a U missed measured ones by 0.4 eV on average, and was from 1.0 too narrow to 0.4 too wide.", "r²SCAN+U can choose the wrong magnetic order, or give one to a crystal that really has none."], "caution": "Some of these results are doubtful; see the notes after them.", "structure": {"cell": {"a": 7.196, "b": 8.136, "c": 4.819, "beta": 111.37}, "sites": [["Cu", "4b", 0, 0.1844, 0], ["V", "2a", 0.3041, 0, 0.599], ["P", "2a", 0.7054, 0, 0.4124], ["O", "2a", 0.1121, 0, 0.2553], ["O", "2a", 0.5271, 0, 0.5253], ["O", "2a", 0.895, 0, 0.7033], ["O", "4b", 0.1982, 0.3442, 0.2354], ["O", "4b", 0.2937, 0.1659, 0.7965]], "relaxed_in": "r²SCAN+U (U = 3 eV on Cu and 1 eV on V)", "before_relaxation": {"source": "a calculated one from the Open Quantum Materials Database", "space_group": "Cm", "cell": {"a": 6.353, "b": 8.285, "c": 4.791, "beta": 104.53}, "sites": [["Cu", "4b", 0, 0.184, 0], ["V", "2a", 0.2804, 0, 0.5744], ["P", "2a", 0.7488, 0, 0.3767], ["O", "2a", 0.1429, 0, 0.2014], ["O", "2a", 0.5549, 0, 0.5146], ["O", "2a", 0.9537, 0, 0.6377], ["O", "4b", 0.2446, 0.3464, 0.1926], ["O", "4b", 0.3035, 0.1745, 0.7664]]}}, "values": {"formation_energy_eV_per_atom": -1.849, "energy_above_hull_meV_per_atom": 12, "band_gap_eV": 2.11, "gap_is_direct": false, "least_direct_gap_eV": 2.19, "density_g_per_cm3": 4.06, "volume_Å3_per_atom": 11.94, "magnetic_order": "antiferromagnetic", "kind_of_order_is_decided_in_this_method": true, "net_moment_μB_per_formula_unit": 0.0, "dimensions_of_bonding": 3, "is_polar": true, "nearest_neighbours_Å": {"P–O": 1.52, "V–O": 1.67, "Cu–O": 1.89}, "neighbours": {"Cu": "5 O (4 at 1.89 to 2.02 and 1 at 2.64 Å) [1 more O at 2.80 Å]", "V": "4 O (2 at 1.67, 1 at 1.73 and 1 at 1.77 Å) [VO₄ tetrahedron]", "P": "4 O (2 at 1.52, 1 at 1.56 and 1 at 1.57 Å)", "O1": "1 V at 1.73 Å and 2 Cu at 1.92 Å", "O2": "1 P at 1.57 Å and 1 V at 1.77 Å (P–O–V 172°)", "O3": "1 P at 1.56 Å and 2 Cu at 2.02 Å", "O4": "1 P at 1.52 Å and 1 Cu at 1.96 Å (P–O–Cu 138°)", "O5": "1 V at 1.67 Å and 2 Cu at 1.89 and 2.64 Å"}, "shortest_distances_of_other_pairs_Å": {"Cu–Cu": 3.0, "Cu–V": 3.21}, "lowest_mixture_of_other_formulas": [{"formula": "Cu3(PO4)2", "space_group": "P-1", "share_of_atoms": 0.591, "formation_energy_eV_per_atom": -1.772, "structure_is_from": "the Materials Project"}, {"formula": "CuV2O6", "space_group": "P-1", "share_of_atoms": 0.409, "formation_energy_eV_per_atom": -1.99, "structure_is_from": "the Materials Project"}], "energy_above_that_mixture_meV_per_atom": 12}, "notes_on_the_results": {"notes": ["The crystal's relaxation moved far from the starting structure.", "Occupations of the d shells' natural orbitals, out of 1 for each spin, with U = 3 eV on Cu and 1 eV on V: Cu, majority 1.00, 0.99 × 3, 0.98 and minority 1.00, 0.99 × 3, 0.29; V, 0.36 × 2, 0.31, 0.30, 0.27 in both spins.", "The electrons with a U may settle in several states, and this is the lowest that a search found in this cell."]}, "run_times": {"relaxation_and_ground_state": ["The learned potential PET-OMat, first guess at the structure, which DFT may not use (11 atoms): 9 s on 4 vCPUs (Intel Xeon).", "r²SCAN+U single point, 13 runs: from 9 s (11 atoms, 80 k-points, light settings) to 41 s (22 atoms, 45 k-points, spin-polarised, light settings) on 4 vCPUs (AMD EPYC), summing to 5.2 min.", "r²SCAN+U single point, 13 runs (spin-polarised): from 12 s (11 atoms, 240 k-points, light settings) to 43 s (22 atoms, 144 k-points) on 16 vCPUs (AMD EPYC), summing to 4.5 min.", "r²SCAN+U search for the lowest filling of the orbitals, 2 runs (spin-polarised, light settings): 25 s (22 atoms, 12 k-points) and 62 s (11 atoms, 3×3×3 k-mesh) on 4 vCPUs (AMD EPYC).", "r²SCAN+U relaxation, 4 runs (spin-polarised): from 13 s (11 atoms, 80 k-points, 2 steps) to 35 s (22 atoms, 40 k-points, 15 steps) on 16 vCPUs (AMD EPYC), summing to 92 s.", "r²SCAN+U single point with band energies, 3 runs (22 atoms, 144 k-points, spin-polarised): from 39 s (bands at 10 k-points) to 65 s (bands at 106 k-points) on 16 vCPUs (AMD EPYC), summing to 2.5 min.", "Together these used 2.7 vCPU-hours."]}}